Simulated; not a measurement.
{"formula": "Zn2(BO3)(OH)", "space_group": "P2_1", "property": "elastic stiffness", "method": {"name": "r²SCAN, from the stresses under strains of about 1% with the atoms relaxed, at 0 K", "program": "dft", "known_error": "In our tests of r²SCAN on semiconductors and insulators without moments, the bulk modulus was typically 6% from the measured one (167 crystals), and the shear modulus 4%, mostly too high (57)."}, "notes": ["The constants are the independent ones, in Voigt's notation, with x along a and y in the plane of a and b.", "The first three moduli are a polycrystal's, as Hill's means of Reuss's and Voigt's bounds, and they give the sound speeds and the Debye temperature. The hydrostatic bulk modulus is a single crystal's, in the limit of zero pressure. The minimum conductivity is Cahill's estimate of what vibrations alone would carry in the same solid fully disordered, at high temperature, and isn't the crystal's.", "An elastically stable crystal can still have unstable vibrations.", "The remaining notes are on the crystal's structure and ground state.", "The gap in r²SCAN is typically 20 to 30% too narrow, by our tests."], "caution": "Some of these results are doubtful; see the notes after them.", "values": {"bulk_modulus_GPa": 29.4, "shear_modulus_GPa": 22.5, "young_modulus_GPa": 53.7, "poisson_ratio": 0.2, "elastically_stable": true, "elastic_constants_GPa": {"C11": 55.0, "C12": 31.1, "C13": 19.2, "C22": 137, "C23": 10.1, "C33": 44.2, "C44": 33.7, "C55": 27.0, "C66": 31.1, "C15": 12.7, "C25": 7.7, "C35": 23.0, "C46": 24.9}, "density_g_per_cm3": 3.65, "hydrostatic_bulk_modulus_GPa": 19.2, "bulk_modulus_bounds_GPa": [19.2, 39.7], "shear_modulus_bounds_GPa": [14.9, 30.1], "universal_anisotropy_index": 6.2, "bulk_over_shear_modulus": 1.31, "young_moduli_along_x_y_z_GPa": [41.0, 119, 23.2], "linear_compressibilities_along_x_y_z_per_TPa": [12.0, 4.03, 36.0], "longitudinal_sound_speed_km_per_s": 4.03, "transverse_sound_speed_km_per_s": 2.48, "mean_sound_speed_km_per_s": 2.74, "debye_temperature_K": 359, "minimum_lattice_thermal_conductivity_W_per_m_K": 0.97}, "structure": {"cell": {"a": 5.668, "b": 4.922, "c": 6.808, "beta": 98.31}, "sites": [["Zn", "2a", 0.0572, 0, 0.1454], ["Zn", "2a", 0.4273, 0.5171, 0.6277], ["H", "2a", 0.0208, 0.6783, 0.5345], ["B", "2a", 0.3268, 0.5021, 0.2078], ["O", "2a", 0.0822, 0.5174, 0.6089], ["O", "2a", 0.1553, 0.6375, 0.0816], ["O", "2a", 0.3456, 0.2243, 0.1922], ["O", "2a", 0.4719, 0.6376, 0.3549]], "relaxed_in": "r²SCAN", "starting_structure": "a calculated one from the Open Quantum Materials Database"}, "ground_state": {"method": "r²SCAN", "program": "dft", "energy_above_hull_meV_per_atom": 9, "magnetic_order": "none"}, "notes_on_the_results": {"notes": ["The crystal is so anisotropic that its polycrystal's moduli are only a rough guide."]}, "run_times": {"this_property": ["r²SCAN relaxation in a fixed cell for the elastic constants, 4 runs (16 atoms, 90 k-points): from 11 s (5 steps) to 19 s (6 steps) on 16 vCPUs, summing to 58 s.", "r²SCAN relaxation in a fixed cell for the elastic constants, 3 runs (16 atoms, 90 k-points): from 22 s (1 step) to 55 s (5 steps) on 4 vCPUs (Intel Xeon), summing to 1.9 min.", "r²SCAN relaxation in a fixed cell for the elastic constants, 2 runs (16 atoms, 90 k-points): 4 s (5 steps) and 4 s (6 steps) on one H100 GPU.", "Together these used 23 vCPU-minutes and 7 s of an H100."]}}